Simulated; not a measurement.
{"formula": "ZnInAlTe3Se", "space_group": "P1", "property": "surface energy and band edges", "of": {"face": "(1 0 1)", "terminations": ["Te, with In at 0.73 Å beneath it as cut", "Zn, with Se at 0.77 Å beneath it as cut"]}, "method": {"name": "r²SCAN+rVV10 on a slab", "program": "dft"}, "notes": ["The cut breaks 5.0 Zn–Te (2.65 to 2.67 Å) and 2.5 In–Se (2.63 Å) bonds per nm², for the two new faces together.", "The slab's two sides differ, so its energy and stress are their means, and any pair of numbers is in the order of the terminations.", "The slab is bare and stoichiometric. A learned potential (PET-OMat) chose its cut.", "The values leave out spin–orbit coupling.", "The remaining notes are on the crystal's structure and ground state.", "The gap in r²SCAN+rVV10 is typically 20 to 30% too narrow, by our tests.", "With spin–orbit coupling a gap in r²SCAN+rVV10 is usually too narrow, so it needn't be nearer the real one than the gap without."], "caution": "Some of these results are doubtful; see the notes after them.", "structure": {"cell": {"a": 5.923, "b": 5.919, "c": 7.312, "alpha": 66.11, "beta": 66.42, "gamma": 89.5}, "sites": [["Zn", "1a", 0, 0, 0], ["In", "1a", 0.7546, 0.2362, 0.4863], ["Al", "1a", 0.5191, 0.4771, 0.0029], ["Te", "1a", 0.1608, 0.6351, 0.2533], ["Te", "1a", 0.3626, 0.401, 0.7401], ["Te", "1a", 0.9152, 0.8378, 0.7411], ["Se", "1a", 0.6182, 0.1055, 0.2369]], "relaxed_in": "r²SCAN+rVV10", "starting_structure": "a calculated one from the Open Quantum Materials Database", "slab": {"atoms": 28, "thickness_A": 21.2, "surface_cell": {"a": 5.92, "b": 7.34, "gamma": 66.6}}}, "values": {"mean_surface_energy_J_per_m2": null, "ionisation_energy_eV": null, "electron_affinity_eV": null}, "ground_state": {"method": "r²SCAN+rVV10", "program": "dft", "energy_above_hull_meV_per_atom": 32, "magnetic_order": "none"}, "notes_on_the_results": {"notes": ["As cut, the slab has an electric field inside, from a polar cut or from charge that passes between its sides, and it wasn't relaxed. Another termination of this face needn't have one. Such a field tilts a slab's levels, and makes its energy depend on its thickness. So its figures are unreliable, and none is given as a value."], "on_the_method": {"known_error": "None applies, since it gives no value."}}, "run_times": {"this_property": ["The learned potential PET-OMat, first guess at the structure, which DFT may not use (7 atoms): 11 s on 4 vCPUs (AMD EPYC).", "The learned potential PET-OMat, screening and relaxations of candidate slabs, 5 runs (at most 128 atoms): from 48 s (1 face) to 2.8 min (13 faces) on 16 vCPUs, summing to 6.4 min.", "r²SCAN+rVV10 single point, 30 runs: from 8 s (14 atoms, 90 k-points) to 9.7 min (56 atoms, 50 k-points, cell with vacuum) on 16 vCPUs, summing to 58 min.", "r²SCAN+rVV10 single point, 6 runs: from 27 s to 66 s (both of those: 7 atoms, 60 k-points) on 4 vCPUs (Intel Xeon), summing to 4.3 min.", "r²SCAN+rVV10 relaxation in a fixed cell, 2 runs (cell with vacuum): 78 s (42 atoms, 6 k-points, 5 steps) and 2.8 min (56 atoms, 8 k-points, 6 steps) on 16 vCPUs (Intel Xeon).", "r²SCAN+rVV10 single point with band energies (56 atoms, 15 k-points, bands at 22 k-points, cell with vacuum): 1.7 min on 16 vCPUs (AMD EPYC).", "r²SCAN+rVV10 single point with band energies, 2 runs (7 atoms, bands at 1 k-point): 22 s (36 k-points) and 26 s (48 k-points) on 4 vCPUs (Intel Xeon).", "HSE06 single point with band energies (7 atoms, 48 k-points, bands at 3 k-points): 27 s on 16 vCPUs (AMD EPYC).", "HSE06 single point (42 atoms, 6 k-points, cell with vacuum): 2.9 min on 16 vCPUs (Intel Xeon).", "Together these used 20 vCPU-hours.", "These runs were for 10 cuts of its faces together."]}}